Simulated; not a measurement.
{"formula": "Cu2Al2Te3S", "space_group": "C2", "property": "point defect", "of": {"defect": "N on S's site"}, "method": {"name": "r²SCAN+rVV10 supercell at one k-point, searched from several starting structures in PBEsol, corrected for its size, and set against HSE06's band edges", "program": "VASP 6.6.1, with our DFT code for the band edges and the permittivity, and pydefect 0.10.1 for the correction", "known_error": "Twenty-four acceptors' levels were 0.26 eV from measured ones on average, and mostly too deep; formation energies were 0.5 eV off for Schottky and Frenkel pairs, nearly all in halides, and a like calculation of neutral oxygen vacancies was 0.8 eV off."}, "notes": ["Charges from +1 to −1 were calculated, in a supercell of 48 atoms whose images lie 10.9 Å apart. There, at one mean-value k-point, away from Γ, VASP relaxed eight defect structures with PBEsol, and then, with r²SCAN+rVV10, the best at each charge that the defect held. A relaxation stops, often at its first step in the second functional, once it is predicted to gain under 4 meV more in the first or 8 meV in the second, and that gain is counted. One that runs out of steps may have up to 50 meV left. The size correction (after Kumagai and Oba) uses a static permittivity of 9.6 to 10.1 by axis.", "N₂ is taken as no richer than at 1000 K and 1 bar, and all else is at 0 K.", "Only the nearest neighbours are listed, so longer bonds may be left out.", "The remaining notes are on the crystal's structure and ground state.", "r²SCAN+rVV10 puts Cu's and Ag's filled d levels too high, so such a compound's gap is typically 0.6 to 1.1 eV too narrow, and can close."], "caution": "Some of these results are doubtful; see the notes after them.", "values": {"host_band_gap_eV": 2.06, "stable_charges": [0, -1], "transition_levels": [{"charges": "0/-1", "above_valence_band_eV": 0.06, "below_conduction_band_eV": 2.0, "kind": "shallow acceptor"}], "formation_energy_with_fermi_level_at_valence_band_top_eV": {"0": 2.71, "-1": 2.76}, "formation_energy_with_fermi_level_in_mid_gap_eV": 1.73, "growth_for_these_energies": {"favours_the_defect": "most", "chemical_potentials_from_elements_at_0_K_eV": {"N": -2.15, "S": -1.34}, "in_equilibrium_with": ["the phases into which the crystal would decompose, in its place", "elemental Cu", "solid Cu₇Te₄ from OQMD", "solid CuAl₅S₈ from the Materials Project", "solid CuAlTe₂ from the Materials Project", "solid AlN from the Materials Project"]}}, "structure": {"cell": {"a": 12.879, "b": 5.823, "c": 5.836, "beta": 116.21}, "sites": [["Cu", "4c", 0.1137, 0, 0.8369], ["Al", "4c", 0.1178, 0.4522, 0.387], ["Te", "2a", 0, 0.7277, 0], ["Te", "4c", 0.2496, 0.7212, 0.7611], ["S", "2b", 0, 0.229, 0.5]], "relaxed_in": "r²SCAN+rVV10", "starting_structure": "a calculated one from the Open Quantum Materials Database"}, "ground_state": {"method": "r²SCAN+rVV10", "program": "our DFT code", "energy_above_hull_meV_per_atom": 33, "magnetic_order": "none"}, "notes_on_the_results": {"notes": ["Aligned by the mean electrostatic potential, HSE06's valence-band top lies 0.55 eV below r²SCAN+rVV10's, and its conduction-band bottom 0.09 eV above r²SCAN+rVV10's, whose gap is 1.43 eV with the supercell's settings. These values leave out spin–orbit coupling, which narrows the ground state's gap by 0.07 eV. Unless it is said below, a deep level stays put while those edges move, so its depth changes by that edge's shift.", "The level (0/−1) is shallow: no deeper state of its hole was found by a search that began in PBEsol, and a hydrogen-like model with a calculated band mass of 0.42 free-electron masses binds it by roughly 0.059 eV.", "At a charge of −1, it has 2 Al at 1.83 Å and 2 Cu at 1.99 Å, where S had 2 Cu at 2.29 Å and 2 Al at 2.30 Å.", "These energies put the crystal 33 meV per atom above its competing phases of other formulas, so it is taken as level with them, which narrows the chemical potentials' range or fixes them.", "With the Fermi level at the valence-band top, the formation energy is 3.16 eV at a charge of +1. By these runs that charge is never stable, and in a larger cell the defect may not keep it."]}, "run_times": {"this_property": ["Our DFT code, r²SCAN single point, 2 runs (8 atoms): 8 s (48 k-points) and 55 s (200 k-points) on 4 vCPUs.", "Our DFT code, r²SCAN single point with band energies, 3 runs (8 atoms): from 7 s (48 k-points, bands at 20 k-points) to 31 s (48 k-points, bands at 106 k-points) on 4 vCPUs, summing to 51 s.", "Our DFT code, HSE06 single point with band energies (8 atoms, 75 k-points, bands at 3 k-points): 91 s on 16 vCPUs (AMD EPYC).", "Our DFT code, r²SCAN DFPT Γ-point phonons, permittivity and Born charges with their ground state (8 atoms, 128 k-points, further k-points of its own for the field's response): 1.9 min on 16 vCPUs (AMD EPYC).", "pydefect, finite-size charge corrections, 8 runs: 2 s each on 4 vCPUs (AMD EPYC), summing to 16 s.", "Its runs, timed or not, include those on the perfect crystal, and any on an element, but not those behind its hull of competing phases."]}}